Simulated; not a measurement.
{"material": "amorphous SiO₂/largely crystalline HfO₂ with an oxide layer of 50% Tl and 50% Y", "family": "dipole layers between amorphous silica and largely crystalline hafnia", "design": {"dopant": "Y", "codopant": "Tl", "share": 50}, "added_cations_1e14_per_cm2": {"Tl": 3.63, "Y": 3.63}, "method": "Learned potentials made this structure. NEP89 quenched the two films, and PET-MAD relaxed them, and then, with every mass set to 25 u, melted the middle of the stack at 5000 K, held it at 3200 K for 4.5 ps, cooled it to 1400 K in 9 ps and then to 100 K, and relaxed it. r²SCAN at 500 eV (PAW, Γ point, dipole correction) then relaxed it for up to 12 steps, towards 0.12 eV/Å. Atoms tagged 0 stayed where the potentials put them, and those tagged 2 moved as one body. The undoped stacks' and crystalline oxides' values were calculated beforehand in the DFT code, with the same PAW files. A threshold shift is the vacuum step of a blank, which is the same stack with a layer of HfO₂, less this stack's.", "check_against_measurements": "This method missed its check: for six elements, differences between mean shifts were 0.32 V off, where 0.25 was allowed and predicting no change gives 0.44. That supports a large change's direction, and not its size. The other quantities are unchecked. No measured shift was compared for Tl. Measured with Y alone, in other stacks: −0.14 V for 0.1 nm of its oxide, and −0.22 V for 0.7 nm (Zheng et al., IEEE Transactions on Electron Devices, 2022).", "limits": "There is no silicon channel, gate metal or fixed charge, and the layer was put at the interface by hand. The potentials have no explicit long-range electrostatics. PET-MAD's energies favour large dipoles more than r²SCAN's do, so it probably exaggerates differences between layers. The slab's free faces can set its gap. The melt's height is fixed by an assumed volume for each oxide, which the added thickness mostly repeats.", "note": "This is one small glass. Its step scatters from glass to glass by 0.6 to 1.2 V, depending on the layer, so only the mean of many is a prediction. A state's shares are as the DFT code divides it among the atoms, and another division would give other shares.", "zero_of_the_shifts": "The blank only adds HfO₂ to HfO₂, which should shift nothing, yet its vacuum step lies 0.26 ± 0.05 V from that of the stack with no layer, for an unknown cause. So the zero of these shifts is unsure by about that much, and those from the blank were mostly more negative than the measured ones.", "threshold_shift_of_all_cells_V": {"mean": -0.823, "standard_error": 0.08, "cells": 124, "mean_from_the_stack_with_no_layer": -0.56}, "r2SCAN": {"vacuum_step_hafnia_less_silica_eV": 0.413, "slab_gap_eV": 2.873, "highest_filled_state_shares": {"O": 0.75, "Si": 0.01, "Hf": 0.02, "Tl": 0.21, "Y": 0.01}, "lowest_empty_state_shares": {"O": 0.35, "Si": 0.04, "Hf": 0.0, "Tl": 0.61, "Y": 0.01}, "threshold_shift_V": -1.841, "largest_force_left_eV_per_angstrom": 0.039, "dopants": {"Tl": {"effective_coordination_number": 4.68, "oxygen_bond_angstrom": 2.792, "share_of_its_oxygens_on_Si": 0.79, "share_of_its_oxygens_on_Hf": 0.26}, "Y": {"effective_coordination_number": 5.18, "oxygen_bond_angstrom": 2.246, "share_of_its_oxygens_on_Si": 0.29, "share_of_its_oxygens_on_Hf": 0.71}}, "Si_O_Si_bridges": 45, "oxygens_on_one_Si": 7, "O_O_bonds": 0}, "structure_from_the_learned_potentials": {"cell_angstrom": [10.5, 10.5, 29.0], "elements": "O Si Si Si O O O Si O O O Si Si O Si O Si Si Si O Si O O Si O O O Si Si O O O O O Si O O Si O O Si O O O O Si O O Si O O O O Si O Si O O O Si Si O O Si O O O O O O O O O O O O O O O Hf O O O Hf O O O Hf O O Hf O Hf O O O O Hf O O O Hf O O Hf O O Hf Hf Hf O O O Hf O Hf O O O O O Hf Hf Hf Hf O O O Hf Hf O O Hf O O O Hf Hf Hf O Hf O O O O Tl O Tl Y Tl O O Y O Y Tl O Y O O", "tags": "0011110000011011100100011010011000111010011111001101010011111000110111101221211111121212122121112112222112212112212122121212211112221222112122211111111111111111", "positions_angstrom": [[3.377, 3.662, 5.844], [4.443, 4.417, 6.828], [6.925, 6.305, 9.044], [4.673, 0.62, 14.08], [7.954, 7.036, 10.022], [1.836, 7.114, 11.885], [4.053, 10.207, 8.293], [3.452, 9.07, 7.29], [10.32, 10.194, 5.658], [0.429, 7.787, 6.941], [9.6, 4.135, 7.156], [5.377, 8.886, 12.057], [3.889, 10.168, 9.927], [0.727, 4.237, 5.2], [3.242, 2.228, 11.591], [4.243, 3.432, 10.993], [1.458, 8.377, 10.935], [1.226, 7.245, 8.289], [0.24, 4.218, 8.274], [3.871, 5.555, 13.143], [5.361, 7.169, 6.772], [0.87, 9.965, 8.113], [9.397, 2.346, 5.167], [9.616, 10.202, 11.209], [0.656, 1.452, 9.893], [4.699, 8.564, 6.386], [8.74, 6.28, 12.355], [9.644, 3.925, 5.569], [10.428, 0.563, 8.788], [2.755, 9.138, 10.386], [9.221, 10.315, 9.597], [4.219, 6.012, 6.705], [7.773, 5.666, 7.8], [6.551, 6.678, 5.78], [0.119, 2.626, 11.092], [3.486, 1.127, 10.429], [10.193, 3.678, 9.717], [0.819, 9.331, 6.612], [3.801, 1.611, 13.0], [2.749, 7.837, 8.128], [1.814, 3.294, 6.047], [8.614, 9.036, 11.778], [5.563, 10.085, 13.116], [6.491, 7.706, 12.027], [10.272, 5.378, 14.243], [3.384, 6.556, 12.017], [6.019, 4.172, 6.435], [0.948, 5.666, 8.386], [9.146, 4.879, 13.169], [9.585, 1.259, 11.762], [9.992, 1.498, 7.534], [0.552, 9.539, 11.608], [1.41, 1.772, 5.637], [4.456, 4.609, 9.892], [2.364, 9.515, 6.162], [7.235, 5.285, 6.29], [4.079, 8.004, 12.398], [1.69, 2.744, 11.71], [0.617, 7.794, 9.681], [0.116, 6.254, 15.607], [8.028, 7.507, 11.592], [4.112, 3.984, 8.353], [5.928, 7.349, 8.3], [10.37, 1.303, 5.953], [6.065, 5.065, 9.743], [9.796, 3.718, 12.189], [1.483, 3.366, 7.645], [7.793, 4.28, 13.932], [5.274, 9.63, 10.595], [9.139, 6.353, 16.39], [3.702, 5.926, 10.482], [8.346, 4.826, 5.174], [0.233, 4.425, 18.871], [3.431, 5.438, 22.016], [10.43, 0.187, 22.013], [8.712, 1.475, 20.077], [6.93, 7.966, 21.825], [5.489, 3.992, 19.219], [3.251, 7.002, 18.033], [3.395, 8.19, 19.728], [3.18, 4.451, 18.495], [3.384, 1.591, 18.214], [3.162, 9.513, 17.948], [10.431, 3.964, 23.401], [1.665, 9.426, 20.106], [8.679, 2.67, 23.773], [8.606, 4.107, 20.197], [1.68, 1.301, 22.295], [5.117, 9.319, 19.94], [5.18, 7.923, 23.781], [3.431, 3.963, 23.398], [9.022, 1.557, 16.032], [5.182, 1.3, 22.295], [8.028, 3.77, 17.859], [1.837, 6.743, 20.221], [8.614, 9.405, 16.305], [3.429, 2.712, 21.812], [8.939, 0.372, 17.652], [5.292, 1.602, 20.122], [1.684, 5.111, 23.832], [3.43, 0.185, 22.009], [8.68, 6.556, 22.312], [1.68, 2.67, 23.766], [5.666, 4.411, 16.341], [1.644, 5.764, 18.391], [8.681, 10.367, 23.829], [10.431, 5.44, 22.02], [6.742, 8.049, 19.594], [10.43, 9.22, 23.408], [1.729, 0.346, 18.668], [5.075, 6.755, 20.007], [5.181, 2.669, 23.767], [10.423, 2.716, 21.814], [8.864, 5.468, 18.646], [5.181, 5.11, 23.831], [10.23, 8.431, 19.697], [10.422, 7.967, 21.826], [8.678, 7.924, 23.787], [5.774, 1.597, 14.774], [6.929, 2.714, 21.813], [7.001, 6.43, 18.115], [8.68, 1.303, 22.298], [7.112, 2.815, 19.545], [5.183, 6.552, 22.309], [6.932, 3.962, 23.4], [8.43, 9.296, 19.313], [6.266, 8.808, 17.678], [10.427, 6.949, 18.442], [7.559, 7.762, 16.417], [3.431, 9.219, 23.404], [6.933, 5.439, 22.017], [1.682, 10.366, 23.826], [10.266, 2.762, 19.782], [5.18, 10.365, 23.827], [1.678, 7.924, 23.779], [8.682, 5.112, 23.833], [4.975, 5.578, 17.836], [3.744, 2.886, 19.66], [6.931, 9.218, 23.407], [1.695, 1.836, 20.185], [1.681, 6.553, 22.309], [6.932, 0.185, 22.013], [3.428, 7.963, 21.824], [8.584, 6.866, 20.191], [1.13, 5.317, 16.469], [0.804, 2.757, 15.667], [0.983, 7.633, 15.406], [7.438, 2.598, 8.918], [5.646, 5.658, 14.472], [7.021, 2.21, 12.473], [6.941, 7.333, 14.693], [4.662, 6.747, 16.065], [7.243, 2.805, 16.01], [7.025, 1.362, 17.93], [5.16, 0.166, 18.223], [10.355, 9.794, 14.598], [0.146, 1.64, 18.13], [3.132, 8.266, 16.048], [0.164, 9.685, 18.069], [3.797, 10.2, 15.078]]}, "structure_after_r2SCAN": {"cell_angstrom": [10.5, 10.5, 29.0], "elements": "O Si Si Si O O O Si O O O Si Si O Si O Si Si Si O Si O O Si O O O Si Si O O O O O Si O O Si O O Si O O O O Si O O Si O O O O Si O Si O O O Si Si O O Si O O O O O O O O O O O O O O O Hf O O O Hf O O O Hf O O Hf O Hf O O O O Hf O O O Hf O O Hf O O Hf Hf Hf O O O Hf O Hf O O O O O Hf Hf Hf Hf O O O Hf Hf O O Hf O O O Hf Hf Hf O Hf O O O O Tl O Tl Y Tl O O Y O Y Tl O Y O O", "tags": "0011110000011011100100011010011000111010011111001101010011111000110111101221211111121212122121112112222112212112212122121212211112221222112122211111111111111111", "positions_angstrom": [[3.377, 3.662, 5.844], [4.443, 4.417, 6.828], [6.951, 6.341, 9.035], [4.956, 0.817, 13.885], [7.992, 7.148, 9.926], [1.876, 7.141, 11.829], [4.053, 10.207, 8.293], [3.452, 9.07, 7.29], [10.32, 10.194, 5.658], [0.429, 7.787, 6.941], [9.6, 4.135, 7.156], [5.412, 8.911, 11.981], [3.865, 10.202, 9.91], [0.727, 4.237, 5.2], [3.307, 2.29, 11.514], [4.269, 3.515, 10.959], [1.425, 8.405, 10.929], [1.226, 7.245, 8.289], [0.24, 4.218, 8.274], [3.961, 5.596, 13.026], [5.361, 7.169, 6.772], [0.87, 9.965, 8.113], [9.397, 2.346, 5.167], [9.567, 10.238, 11.204], [0.695, 1.437, 9.873], [4.699, 8.564, 6.386], [8.878, 6.369, 12.131], [9.644, 3.925, 5.569], [10.428, 0.563, 8.788], [2.68, 9.25, 10.401], [9.206, 10.353, 9.588], [4.219, 6.012, 6.705], [7.773, 5.666, 7.8], [6.551, 6.678, 5.78], [0.174, 2.622, 11.057], [3.56, 1.201, 10.345], [10.189, 3.636, 9.677], [0.819, 9.331, 6.612], [3.902, 1.665, 12.89], [2.749, 7.837, 8.128], [1.814, 3.294, 6.047], [8.49, 9.139, 11.738], [5.707, 10.15, 12.958], [6.44, 7.65, 11.846], [10.513, 5.542, 13.947], [3.427, 6.618, 11.955], [6.019, 4.172, 6.435], [0.948, 5.666, 8.386], [9.322, 5.019, 12.977], [9.624, 1.3, 11.734], [9.992, 1.498, 7.534], [0.457, 9.498, 11.621], [1.41, 1.772, 5.637], [4.491, 4.674, 9.858], [2.364, 9.515, 6.162], [7.235, 5.285, 6.29], [4.093, 8.087, 12.419], [1.748, 2.754, 11.654], [0.61, 7.812, 9.665], [0.396, 6.595, 15.19], [8.031, 7.581, 11.516], [4.112, 3.984, 8.353], [5.928, 7.349, 8.3], [10.37, 1.303, 5.953], [6.103, 5.104, 9.742], [9.911, 3.766, 12.097], [1.483, 3.366, 7.645], [7.945, 4.479, 13.708], [5.24, 9.6, 10.513], [9.436, 6.694, 15.975], [3.748, 6.02, 10.402], [8.346, 4.826, 5.174], [0.482, 4.771, 18.34], [3.708, 5.86, 21.549], [10.707, 0.609, 21.546], [8.972, 1.867, 19.624], [7.206, 8.387, 21.358], [5.756, 4.386, 18.819], [3.512, 7.355, 17.607], [3.668, 8.601, 19.278], [3.449, 4.826, 18.104], [3.631, 1.964, 17.727], [3.386, 9.843, 17.54], [10.708, 4.386, 22.934], [1.92, 9.848, 19.676], [8.956, 3.092, 23.306], [8.882, 4.496, 19.752], [1.957, 1.723, 21.828], [5.39, 9.721, 19.417], [5.456, 8.345, 23.314], [3.708, 4.385, 22.931], [9.281, 1.91, 15.6], [5.459, 1.722, 21.828], [8.275, 4.147, 17.438], [2.078, 7.172, 19.763], [8.934, 9.747, 15.816], [3.706, 3.134, 21.345], [9.195, 0.72, 17.214], [5.561, 1.982, 19.646], [1.961, 5.532, 23.365], [3.707, 0.607, 21.543], [8.957, 6.978, 21.846], [1.956, 3.092, 23.299], [5.881, 4.74, 15.99], [1.907, 6.123, 17.997], [8.958, 10.789, 23.362], [10.708, 5.862, 21.553], [7.028, 8.475, 19.121], [10.706, 9.642, 22.941], [1.984, 0.728, 18.218], [5.353, 7.157, 19.519], [5.457, 3.091, 23.3], [10.7, 3.137, 21.347], [9.125, 5.848, 18.222], [5.458, 5.531, 23.364], [10.529, 8.801, 19.237], [10.698, 8.389, 21.36], [8.955, 8.346, 23.32], [6.108, 1.861, 14.34], [7.206, 3.135, 21.346], [7.291, 6.828, 17.67], [8.957, 1.725, 21.831], [7.36, 3.179, 19.113], [5.46, 6.974, 21.842], [7.209, 4.384, 22.934], [8.727, 9.688, 18.837], [6.593, 9.21, 17.19], [10.707, 7.318, 17.987], [7.865, 8.113, 15.963], [3.707, 9.64, 22.938], [7.209, 5.86, 21.55], [1.958, 10.787, 23.359], [10.521, 3.147, 19.322], [5.456, 10.787, 23.36], [1.955, 8.346, 23.312], [8.959, 5.533, 23.366], [5.239, 5.957, 17.49], [4.007, 3.23, 19.206], [7.208, 9.64, 22.94], [1.973, 2.247, 19.709], [1.958, 6.975, 21.842], [7.208, 0.607, 21.546], [3.705, 8.385, 21.357], [8.868, 7.281, 19.732], [1.499, 5.755, 16.044], [1.209, 3.217, 15.304], [1.205, 7.964, 14.853], [7.571, 2.655, 8.838], [5.856, 5.941, 14.165], [7.143, 2.507, 12.196], [7.288, 7.564, 14.256], [4.986, 7.146, 15.686], [7.517, 3.155, 15.652], [7.278, 1.716, 17.482], [5.385, 0.514, 17.626], [10.857, 10.366, 14.465], [0.378, 1.985, 17.695], [3.349, 8.531, 15.676], [0.459, 10.032, 17.577], [4.221, 10.537, 15.075]]}, "run_times": ["melt and quench of 2 cells with the learned potential PET-MAD, 64 runs (160 atoms): 2,143 to 5,660 s each on 4 vCPUs (AMD EPYC, Intel Xeon).", "r²SCAN relaxation, 124 runs (160 atoms): 97 to 1,588 s each on 16 vCPUs (AMD EPYC, Intel Xeon).", "HSE06 single point, 4 runs (160 atoms): 531 to 1,010 s each on 16 vCPUs (AMD EPYC, Intel Xeon)."]}